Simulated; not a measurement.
{"formula": "Cs4Mg3H10", "space_group": "Cmce", "property": "Seebeck coefficient against doping and temperature", "of": {"carriers": "electrons"}, "method": {"name": "Boltzmann equation at a constant relaxation time, on HSE06's bands with spin–orbit coupling, as our own script fitted them to its levels and r²SCAN's", "program": "The DFT code and BoltzTraP2 26.3.1", "known_error": "In our only tests with gaps over 1 eV in r²SCAN, on three oxides and TiCoSb, whose gaps reach 2.2 eV, it fell short of all 14 measured coefficients, typically by a third. Our checks add no k-points between the lines that a note describes, so a value can occasionally be off by several times what they show, above all where many bands cross near an edge, as in a supercell."}, "notes": ["Each mass is that of one parabolic band with as many electrons and the same conductivity or Seebeck coefficient.", "The values without an axis are for grains of all orientations side by side.", "While one sign of carrier conducts, the coefficient depends on how the relaxation time changes with energy, and not on its length. The second set of values has scattering in proportion to the density of states, which in doped crystals missed measurements by more, nearly always falling short, and sometimes had the wrong sign.", "Doping only moves the Fermi level in the static crystal's bands, which is crude at 10²¹ per cm³. Phonon drag and polarons are left out, and whether the crystal can be so doped or so heated isn't calculated.", "The remaining notes are on the crystal's structure and ground state.", "The measured crystal that matches it was made under high pressure, and may be only metastable at normal pressure.", "The gap in r²SCAN is typically 20 to 30% too narrow, by our tests."], "structure": {"cell": {"a": 6.236, "b": 14.729, "c": 13.708}, "sites": [["Cs", "8f", 0, 0.0464, 0.3609], ["Cs", "8f", 0, 0.2459, 0.1056], ["Mg", "4a", 0, 0, 0], ["Mg", "8f", 0, 0.1168, 0.8441], ["H", "8e", 0.25, 0.3918, 0.25], ["H", "8f", 0, 0.0235, 0.1416], ["H", "8f", 0, 0.2553, 0.3535], ["H", "16g", 0.2056, 0.0945, 0.9603]], "relaxed_in": "r²SCAN", "starting_structure": "a measured one, of the deuterated compound, from the Crystallography Open Database"}, "values": {"net_doping_per_cm3": [1e+18, 1e+19, 1e+20, 1e+21], "seebeck_coefficient_microvolt_per_K": {"300 K": [-480, -285, -119, -43], "600 K": [-588, -391, -208, -79], "900 K": [-655, -457, -266, -108]}, "seebeck_coefficient_with_scattering_by_density_of_states_microvolt_per_K": {"300 K": [-430, -236, -74, -11], "600 K": [-516, -318, -133, -13], "900 K": [-571, -373, -182, -31]}, "seebeck_coefficient_by_axis_microvolt_per_K": {"a": {"300 K": [-480, -285, -120, -45], "600 K": [-592, -395, -213, -75], "900 K": [-657, -460, -268, -100]}, "b": {"300 K": [-480, -286, -121, -45], "600 K": [-593, -396, -214, -86], "900 K": [-663, -466, -275, -116]}, "c": {"300 K": [-479, -284, -116, -40], "600 K": [-579, -382, -197, -76], "900 K": [-645, -448, -257, -108]}}, "conductivity_over_relaxation_time_1e18_per_ohm_m_s": {"300 K": [0.049, 0.48, 4.6, 35], "600 K": [0.045, 0.44, 4.3, 32], "900 K": [0.039, 0.38, 3.7, 28]}, "conductivity_over_relaxation_time_by_axis_1e18_per_ohm_m_s": {"a": {"300 K": [0.052, 0.52, 4.9, 44], "600 K": [0.048, 0.48, 4.7, 38], "900 K": [0.043, 0.43, 4.1, 32]}, "b": {"300 K": [0.04, 0.4, 3.9, 31], "600 K": [0.038, 0.38, 3.7, 30], "900 K": [0.034, 0.34, 3.3, 27]}, "c": {"300 K": [0.054, 0.53, 5.1, 31], "600 K": [0.047, 0.47, 4.5, 29], "900 K": [0.039, 0.39, 3.7, 26]}}, "fermi_level_above_the_conduction_band_bottom_eV": {"300 K": [-0.08, -0.01, 0.08, 0.28], "600 K": [-0.22, -0.1, 0.04, 0.26], "900 K": [-0.39, -0.21, -0.02, 0.24]}, "conductivity_mass_in_electron_masses": {"300 K": [0.58, 0.58, 0.61, 0.8], "600 K": [0.63, 0.64, 0.66, 0.87], "900 K": [0.73, 0.73, 0.76, 0.99]}, "seebeck_mass_in_electron_masses": {"300 K": [0.9, 0.9, 0.96, 1.4], "600 K": [1.0, 1.0, 1.1, 1.4], "900 K": [1.2, 1.2, 1.2, 1.3]}, "highest_power_factor_over_relaxation_time_1e10_W_per_m_K2_s": {"300 K": 8.2, "600 K": 24, "900 K": 37}, "doping_at_that_power_factor_per_cm3": {"300 K": 5e+20, "600 K": 4e+20, "900 K": 5e+20}, "seebeck_coefficient_at_that_power_factor_microvolt_per_K": {"300 K": -64, "600 K": -118, "900 K": -153}, "with_a_coefficient_of_at_least_100_microvolt_per_K": {"highest_power_factor_over_relaxation_time_1e10_W_per_m_K2_s": {"300 K": 6.7}, "doping_at_that_power_factor_per_cm3": {"300 K": 1e+20}, "seebeck_coefficient_at_that_power_factor_microvolt_per_K": {"300 K": -102}}, "gap_of_these_bands_eV": 4.27}, "ground_state": {"method": "r²SCAN", "program": "dft", "energy_above_hull_meV_per_atom": 0, "magnetic_order": "none"}, "notes_on_the_results": {"notes": ["The bands are r²SCAN's, corrected by a fit to HSE06's own levels at 36 k-points. Near the edges the fit misses a point that is left out of it by about 6 meV, on average.", "The bands have a gap of 4.27 eV, against a gap of 3.76 eV in r²SCAN with spin–orbit coupling.", "The sums count the calculated bands' states within 1.2 eV of the band edges, with BoltzTraP2's limit on the Fermi function's argument (fd._FD_XMAX) set to 60. For the second set, our script finds the mean squared velocity at each energy in bins of 0.005 meV, on up to eight randomly shifted k-meshes.", "BoltzTraP2 interpolated the bands from 720 k-points that symmetry leaves distinct, and misses further points near the edges by about 2 meV. The crystal's lattice planes lie up to 13.7 Å apart, so each k-point near a band edge was put on a line of 16 across the zone, at right angles to those planes. As a check, the sums were repeated with lines of half as many, and with a Fourier series that is smoother from one line to the next, each time with other random shifts. That changes the given tables of Seebeck coefficients and conductivities by 2% or less, with a coefficient's size taken as at least 86 μV/K and at most 500.", "The highest power factor is sought among the dopings of 10¹⁷ to 10²¹ per cm³ that give the coefficient the carriers' own sign, and leave the Fermi level within 0.5 eV of the gap. At 300 K its coefficient is under 100 μV/K in size, so the carriers' own conduction of heat would leave a poor thermoelectric."]}, "run_times": {"this_property": ["r²SCAN+SOC single point with band energies, 7 runs (34 atoms, 16 k-points): from 17 s (bands at 6 k-points) to 56 s (bands at 59 k-points) on 16 vCPUs, summing to 4.2 min.", "Gaussian-process model of a hybrid's correction to the bands, 3 runs: 2 s each on 4 vCPUs (Intel Xeon), summing to 6 s.", "HSE06+SOC single point with band energies, 4 runs (34 atoms, 12 k-points, light settings): from 56 s (bands at 6 k-points) to 90 s (bands at 9 k-points) on 32 vCPUs (AMD EPYC), summing to 4.5 min.", "r²SCAN+SOC single point with band energies, 6 runs (34 atoms, 16 k-points, bands at 93 k-points): 1.7 to 4.0 min each on 16 vCPUs (Intel Xeon), summing to 20 min.", "BoltzTraP2, band interpolation and Boltzmann transport, 3 runs (34 atoms, 18 bands): from 15 s (384 irreducible k-points) to 18 s (720 irreducible k-points) on 4 vCPUs (AMD EPYC), summing to 48 s.", "Together these used 8.9 vCPU-hours."]}}